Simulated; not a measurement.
{"formula": "Tl2WBr4Cl2", "space_group": "C2/m", "property": "refractive index and optical absorption", "method": {"name": "r²SCAN+U+rVV10 by independent particles, moved to HSE06's gap, without excitons, local fields, phonons or spin–orbit coupling", "program": "dft", "known_error": "We have no test on magnets, and in our tests on 54 other crystals with direct gaps over 1.2 eV, it missed the refractive index measured below the gap by 3% on average."}, "notes": ["In a magnet one shift for all transitions is crude, and those within an ion's own shell, which colour many such crystals, are missing. With Tl, spin–orbit coupling could lower the edge by anything from almost nothing to about 1.2 eV, and no value from this spectrum is corrected for that. If p, d or f levels of Tl and W form a band edge, spin–orbit coupling mixes them, which can brighten a weak or forbidden transition, though not one that parity forbids, and can shrink the spread between polarisations.", "Spin–orbit coupling, which is left out, may change the gap and this spectrum.", "The onsets share the error of HSE06's gap. In our one test on a magnet of a 4d or 5d metal HSE06's gap was about 2 eV wider than the measured one, and in 44 magnetic insulators of 3d metals it missed by 0.7 eV on average.", "The remaining notes are on the crystal's structure and ground state.", "The magnetic orders were compared without spin–orbit coupling, which is strong on W, and can change which is lowest.", "r²SCAN+U+rVV10 can choose the wrong magnetic order, or give one to a crystal that really has none.", "With a U, an order of the d orbitals can distort a crystal far more than it really does."], "caution": "The crystal's structure or ground state is in some doubt; see the notes after the results.", "structure": {"cell": {"a": 10.077, "b": 10.883, "c": 6.912, "beta": 136.54}, "sites": [["Tl", "4h", 0, 0.2631, 0.5], ["W", "2a", 0, 0, 0], ["Br", "4g", 0, 0.2382, 0], ["Br", "4i", 0.2021, 0, 0.9082], ["Cl", "4i", 0.2859, 0, 0.4904]], "relaxed_in": "r²SCAN+U+rVV10 (U = 3 eV on W)", "starting_structure": "a calculated one from the Alexandria database"}, "values": {"refractive_index_at_long_wavelengths": 2.28, "electronic_permittivity": 5.2, "refractive_index_at_589_nm": 2.61, "refractive_index_at_589_nm_by_polarisation": {"along b": 2.35, "at 65° from a": 2.63, "at 18° from c": 2.83}, "birefringence_at_long_wavelengths": 0.134, "birefringence_at_589_nm": 0.482, "abbe_number": null, "onset_of_direct_absorption_at_1_per_μm_eV": 2.1, "onset_above_band_gap_eV": 1.04, "onset_of_direct_absorption_at_10_per_μm_eV": 3.41, "direct_absorption_at_589_nm_per_μm": 1.1, "efficiency_of_an_ideal_solar_cell_0.5_μm_thick_by_direct_absorption_percent": 9.2}, "ground_state": {"method": "r²SCAN+U+rVV10", "program": "dft", "energy_above_hull_meV_per_atom": 0, "magnetic_order": "antiferromagnetic"}, "notes_on_the_results": {"notes": ["Every transition is moved down by 0.19 eV, which makes the least direct gap 1.37 eV, as in HSE06. The band gap in HSE06 is 1.07 eV, and without phonons nothing is absorbed between the two.", "The transition across r²SCAN+U+rVV10's least direct gap is forbidden or nearly so: its Kane energy 2|p|²/m is under 0.01 eV. The first transition at that point whose mean Kane energy is 1 eV or more lies 2.10 eV higher.", "Direct absorption that is under 1 per μm, but can still matter in a thick piece, begins at the least direct gap of 1.37 eV.", "Some polarisation reaches 1 per μm at 2.07 eV, and at 2.29 eV all of them do, a spread of 0.22 eV. The first polarisation lies at 31° from c and the last along b, 90° apart.", "Up to 8 eV, the mean ε₂, smoothed by 0.1 eV, has peaks of 1.6 at 2.5 eV, 1.8 at 3.5 eV and 7.5 at 5.4 eV.", "Light of 589 nm lies above the direct gap, so the index there is the real part of a complex one, which we haven't tested and which can change fast with the wavelength. The mean index doesn't rise from 656 nm to 486, where it is 2.46 and 2.35, so it has no Abbe number.", "Sunlight (AM1.5G) offers 45.0 mA/cm² above the band gap of 1.07 eV, of which a film 500 nm thick on a mirror, with no reflection at its front, absorbs 13.5 by direct transitions. With only the radiative loss of a perfect absorber with that gap, a film's efficiency would be 9.2%. With so indirect a gap a real film also absorbs with a phonon's help, as silicon does, and could be far more efficient.", "The remaining notes are on the crystal's structure and ground state.", "The gap in r²SCAN+U+rVV10 may be too narrow, but a U on Mo or W can also open a gap in a crystal that is really a metal."]}, "run_times": {"this_property": ["HSE06 single point with band energies, 2 runs (18 atoms, 18 k-points, bands at 7 k-points, spin-polarised): 62 to 63 s each on 32 vCPUs (Intel Xeon).", "PBEsol+U single point, 2 runs (18 atoms, 9 k-points, spin-polarised): 7 to 14 s each on 4 vCPUs (Intel Xeon).", "PBEsol+U search for the lowest filling of the orbitals (18 atoms, 9 k-points, spin-polarised, light settings): 68 s on 4 vCPUs (Intel Xeon).", "r²SCAN+U+rVV10 single point with independent-particle optics (18 atoms, 72 k-points, 36-point k-mesh for the optics, 184 bands, k·p interpolation between the k-points, spin-polarised): 1.9 min on 16 vCPUs (Intel Xeon).", "r²SCAN+U+rVV10 single point with independent-particle optics (18 atoms, 72 k-points, 1 k-point for the optics, 44 empty bands, spin-polarised): 65 s on 16 vCPUs (Intel Xeon).", "Together these used 2.0 vCPU-hours."]}}